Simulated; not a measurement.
{"formula": "InW3O9", "space_group": "P6mm", "property": "relaxed structure and formation energy", "method": {"name": "r²SCAN+U (U = 3 eV on W)", "program": "dft", "known_error": "On oxides and halides with a U in our tests, it missed measured formation enthalpies by 0.03 eV per atom and volumes by 1% on average. Its competing phases and elements may have used any of our builds. Put on one zero, their energies agreed within 0.13 meV per atom in nine of ten, but about one magnetic run in fifty ended in another state."}, "notes": ["A learned potential took the relaxation's first steps, and DFT finished it. No distortion of lower symmetry was looked for, except any that an order of spins or orbitals brings, so the crystal may be unstable against one.", "The values with spin–orbit coupling rest on a further run, with no atom moved and the spins started along c. All the others leave it out.", "The hull is built from a list of measured and predicted phases of these elements, in the same method. Most of those were relaxed by a learned potential and then loosely by DFT, which in a few left the potential's cell as it was.", "The energies of the metals with a U, and of O₂, F₂ and Cl₂, each have a shift that is fitted to measured formation enthalpies.", "The states at the Fermi level are averaged over about 0.1 eV.", "A label such as O1 counts that element's sites, in the structure's order.", "The formation energy is relative to tetragonal In, W's fitted energy and O₂'s fitted energy.", "Our list of phases has no other structure of this formula, so none was compared.", "The formation energy isn't corrected for spin–orbit coupling.", "r²SCAN+U can choose the wrong magnetic order, or give one to a crystal that really has none."], "caution": "Some of these results are doubtful; see the notes after them.", "values": {"formation_energy_eV_per_atom": -2.055, "energy_above_hull_meV_per_atom": 49, "band_gap_eV": 0.0, "states_at_fermi_level_per_eV_per_atom": 0.1, "unenhanced_sommerfeld_coefficient_mJ_per_K2_per_mol_of_atoms": 0.24, "density_g_per_cm3": 7.44, "volume_Å3_per_atom": 13.91, "magnetic_order": "ferromagnetic", "kind_of_order_is_decided_in_this_method": false, "net_moment_μB_per_formula_unit": 0.35, "band_gap_with_spin_orbit_eV": 0.0, "dimensions_of_bonding": 3, "is_polar": true, "nearest_neighbours_Å": {"W–O": 1.89, "In–O": 2.84}, "neighbours": {"In": "6 O at 2.84 Å", "W": "6 O (1 at 1.89, 1 at 1.91 and 4 at 1.92 Å) [WO₆ octahedron]", "O1": "2 W at 1.89 and 1.91 Å (180° apart)", "O2": "2 W at 1.92 Å (149° apart) and 1 In at 2.84 Å"}, "shortest_distances_of_other_pairs_Å": {"W–W": 3.7, "In–In": 3.8, "In–W": 3.81}, "lowest_mixture_of_other_formulas": [{"formula": "InWO4", "space_group": "Cmmm", "share_of_atoms": 0.462, "formation_energy_eV_per_atom": -2.081, "structure_is_by_analogy": true}, {"formula": "W17O47", "space_group": "P2/m", "share_of_atoms": 0.379, "formation_energy_eV_per_atom": -2.182, "structure_is_from": "the Materials Project"}, {"formula": "WO2", "space_group": "P4_2/mnm", "share_of_atoms": 0.16, "formation_energy_eV_per_atom": -1.988, "structure_is_from": "the Materials Project"}], "energy_above_that_mixture_meV_per_atom": 49}, "structure": {"cell": {"a": 7.409, "c": 3.803}, "sites": [["In", "1a", 0, 0, 0], ["W", "3c", 0.5, 0, 0.231], ["O", "3c", 0.5, 0, 0.7278], ["O", "6e", 0.2106, 0.7894, 0.226]], "relaxed_in": "r²SCAN+U (U = 3 eV on W)", "before_relaxation": {"source": "a guess, made by putting other elements into another crystal's structure, and relaxing or resizing it with learned potentials", "space_group": "P6mm", "cell": {"a": 7.403, "c": 3.796}, "sites": [["In", "1a", 0, 0, 0], ["W", "3c", 0.5, 0, 0.223], ["O", "3c", 0.5, 0, 0.7134], ["O", "6e", 0.2112, 0.7888, 0.2108]]}}, "notes_on_the_results": {"notes": ["Through its 6 O, In shares edges with 6 W. Through its 6 O, W shares edges with 2 In, and corners with 6 W (W–O–W 149 to 180°).", "The relaxed crystal is itself among the listed phases, one built by analogy with a form of TlW₃O₉.", "The magnetic order is undecided, since the lowest states are too close to rank with confidence.", "Occupations of the d shells' natural orbitals, out of 1 for each spin, with U = 3 eV on W: W, majority 0.43, 0.42, 0.37 × 2, 0.29 and minority 0.37 × 2, 0.36, 0.35, 0.28.", "Its Fermi level lies about 1.3 eV above a gap of about 0.7 eV, with 1 electron between them for every 13 atoms.", "Its states at the Fermi level have no value with spin–orbit coupling, since the ground state and the further runs with it and without it don't all have the same net moment, which may or may not be the coupling's doing.", "The crystal comes out as a metal with its U, which suits insulators: a U favours moments, and an order of charges or orbitals that would open a gap can be missed."]}, "run_times": {"relaxation_and_ground_state": ["The learned potential PET-MAD, first guess at the structure, which DFT may not use (13 atoms): 10 s on 4 vCPUs (AMD EPYC).", "r²SCAN+U single point, 6 runs: from 10 s (13 atoms, 128 k-points, light settings) to 26 s (26 atoms, 4×4×4 k-mesh, spin-polarised, light settings) on 4 vCPUs (AMD EPYC), summing to 1.8 min.", "r²SCAN+U single point, 3 runs (26 atoms, spin-polarised, light settings): from 13 s to 16 s (both of those: 64 k-points) on 16 vCPUs (AMD EPYC), summing to 43 s.", "r²SCAN+U search for the lowest filling of the orbitals (13 atoms, 16 k-points, spin-polarised, light settings): 2.6 min on 4 vCPUs (AMD EPYC).", "r²SCAN+U relaxation, 4 runs (13 atoms): from 15 s (637 k-points, 4 steps) to 24 s (250 k-points, spin-polarised, 6 steps) on 16 vCPUs (AMD EPYC), summing to 84 s.", "r²SCAN+U single point with band energies (13 atoms, 637 k-points, bands at 128 k-points, spin-polarised): 48 s on 16 vCPUs (AMD EPYC).", "r²SCAN+U single point with density of states (13 atoms, 128 k-points, 1,024-point k-mesh for the density of states, spin-polarised): 15 s on 16 vCPUs (AMD EPYC).", "r²SCAN+U+SOC single point with density of states (13 atoms, 128 k-points, 1,024-point k-mesh for the density of states): 44 s on 16 vCPUs (AMD EPYC).", "Together these used 81 vCPU-minutes."]}}